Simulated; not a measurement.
{"formula": "MnAu6Sn", "space_group": "C2/m", "property": "magnetocrystalline anisotropy and orbital moments", "method": {"name": "r²SCAN with spin–orbit coupling, in the projected form, by second variation, summed by tetrahedra", "program": "dft", "known_error": "On 20 ferromagnetic metals in our tests, given their measured structures and orders, it had the measured easy direction for 16 and the anisotropy constant within a factor of two for 10, but another order can reverse its sign. r²SCAN has no unique form for spins that can tilt. On 60 random magnets with small cells, in the DFT code but with smearing, older PAW data and coarser k-meshes, the spin–orbit part in its multicollinear form, which we trust less, differed from the projected form's by a median of 21%, and had the other sign for 6. In the projected form, second variation came within 10% of self-consistent runs for 56 of the 58 of those that had both."}, "notes": ["The anisotropy field is 2K/M, the magnetic hardness is √(K/μ₀M²), and the bound on the energy product is for a coercivity as large as that field.", "With so heavy an element, second variation can be a third off a self-consistent result.", "The anisotropy is for 0 K, and includes the dipolar energy. We haven't tested the orbital moments against measurements.", "An element's sites are numbered as they come in the structure.", "The remaining notes are on the crystal's structure and ground state.", "A non-collinear magnetic order, of which none was calculated, may be lower.", "r²SCAN can give a metal moments that are too large, or that the real one lacks, and can choose the wrong order."], "structure": {"cell": {"a": 9.391, "b": 4.113, "c": 8.25, "beta": 115.58}, "sites": [["Mn", "2a", 0, 0, 0], ["Au", "4i", 0.2408, 0, 0.363], ["Au", "4i", 0.2588, 0, 0.8842], ["Au", "4i", 0.5018, 0, 0.7572], ["Sn", "2c", 0, 0, 0.5]], "relaxed_in": "r²SCAN", "starting_structure": "a calculated one from the Alexandria database"}, "values": {"anisotropy_constant_MJ_per_m3": 0.42, "anisotropy_energy_meV_per_magnetic_atom": 0.38, "easy_axis": "[−0.90 0 1]", "hard_axis": "[0.87 0 1]", "direction_is_clear_of_the_k_point_error": true, "anisotropy_field_T": 2.9, "magnetic_hardness_parameter": 1.99, "bound_on_the_energy_product_kJ_per_m3": 26, "spin_magnetisation_T": 0.36, "orbital_moments_μB": {"spins along [−0.90 0 1]": {"Mn": -0.002, "Au2": 0.01, "Au3": 0.009}, "spins along b": {"Mn": 0.004, "Au2": 0.012, "Au3": 0.01}}}, "ground_state": {"method": "r²SCAN", "program": "dft", "energy_above_hull_meV_per_atom": 47, "magnetic_order": "ferromagnetic"}, "notes_on_the_results": {"notes": ["Spin–orbit coupling is added to the collinear state by second variation. In r²SCAN the spin moments within atomic spheres are Mn 4.35 μB.", "The easiest direction is [−0.90 0 1]. Spins along b cost 0.378 meV per magnetic atom more, and along [0.87 0 1], the hardest, 0.449. The barrier between the first two is K = 0.42 MJ/m³, to within about 0.04 from the k-points and how they are summed.", "In meV per magnetic atom, the energy along b less that along [−0.90 0 1] is made of +0.380 from spin–orbit coupling in second variation with smearing, +0.022 from removing the smearing and −0.023 from the dipolar fields between the atoms (without a sample's shape). Half the change in each element's spin–orbit energy is Mn +0.017, Au +0.278, Sn +0.054. That splits what two elements cause together equally between them, and would add up to the first part if second order were exact.", "Orbital moments are means over a site's atoms, projected on orthogonalised (Löwdin) atomic orbitals, in second variation, and positive where parallel to the atom's spin.", "The dipolar part is summed over the spin density of the run without spin–orbit coupling. It leaves out each atom's field on itself, taking an atom to be all the points that lie nearest to it.", "In its projected form, r²SCAN sees the spin density only along the direction that is being tested, so a tilt of the spins away from that direction has no exchange field.", "The finest k-mesh has 2,304 points. The directions' energies are summed on it by tetrahedra, which have no smearing but converge more slowly with the k-mesh. The density, the spin and orbital moments and the elements' shares have a Gaussian smearing of 0.1 eV. The PAW data and the cutoff, of 528 eV, are the defaults of the DFT code."]}, "run_times": {"this_property": ["r²SCAN single point (8 atoms, 288 k-points, spin-polarised): 34 s on 8 vCPUs (Intel Xeon).", "NumPy and SciPy, dipolar sum over the spin density: 4 s on 8 vCPUs (Intel Xeon).", "r²SCAN single point with force-theorem magnetic anisotropy, continued from the converged state (8 atoms, 288 k-points, 2,304-point k-mesh for the non-self-consistent bands, spin-polarised): 7.1 min on 8 vCPUs (Intel Xeon).", "Together these used 62 vCPU-minutes."]}}